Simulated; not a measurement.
{"what": "The passage of one Ni atom through monolayer h-BN with a single B vacancy, at 2% biaxial tension.", "series": ["Metals through monolayer h-BN with a single B vacancy, at 2% biaxial tension (the metal changes)", "Ni through monolayer h-BN with a single B vacancy, under biaxial tension (the strain changes)"], "method": "Plane-wave PAW DFT in our DFT code, with a smooth cutoff about 510 eV, Gaussian smearing of 0.01 eV, a dipole correction and a search for lower electronic states at each minimum and top. Structures, and every value that names no other method, are from r²SCAN+rVV10 on Γ alone, at its own lattice constant. The values of HSE06+rVV10, rev-vdW-DF2, RPBE are single points at those structures, and not their own minima or saddles. HSE06's rVV10 has our DFT code's own fitted damping. RPBE has no dispersion. The periodic cell is neutral, with one guest, and the sheet free-standing, with no substrate, metal film or field. Energies are static, with no zero-point or thermal terms, and with collinear spin and no spin–orbit coupling.", "search": "The learned potential PET-MAD-S 1.6 proposed the structures: it dropped the atom on up to ten spots of each face (or of one, where they're alike) and put it at 16 random places in the sheet, all within 2.3 Å of the defect's middle, and relaxed 3 ways through, of which 1 had its minima relaxed in DFT. The minima and tops given here were then relaxed in r²SCAN+rVV10, with every atom free and the cell fixed, the tops by a climbing elastic band. The atom was also dropped into the widest channel in r²SCAN+rVV10 itself. The path is the lowest over all those hops, which may be joined through copies by symmetry. Hops that looked far lower than the highest weren't climbed. No path was tried on which the atom stays behind in place of one of the sheet's, so a lower route may exist.", "lab_check": "The barriers are unchecked, as we found no measured one for a metal's passage through a known opening. Against related measurements, mostly on supported sheets or bulk crystals, r²SCAN+rVV10 missed two of our marks. Taking a top under the free atom's energy plus 0.3 eV as passable, it gave 4 of 5 reported outcomes (3 of them inferred with DFT's help), but not the only one that was blocked, Au at bilayer silica. For K on graphene it gave a binding 46% (0.46 eV) stronger, and a height just over 7% lower, than those on graphite, against marks of 25% and 7%. It met our marks on 6 bond lengths in graphene's holes (1.2% off on average; 4 are EXAFS fits of N-doped carbon powders) and on adatoms' sites and magnetism (5 of 6 right, but not Co's site).", "known_errors": "The search can miss a lower path or minimum. A second one, with other random starts and twice the effort, moved 5 of 58 random cases' barriers by over 0.1 eV: one down by 0.4 eV (53%), and four up by 8 to 14%. Another learned potential led DFT to a barrier over 0.1 eV lower in 2 of 27 (by 4 to 5%), and to such a deeper minimum in 1 of 28 (by 7% of its binding). Cells about twice as large moved 10 barriers by 0.05 eV on average (1.5% of their mean, but 45% of the smallest), and their binding energies by up to 7%, though the cases that depend most on the k-mesh weren't among them. In 4 cases VASP, on the same structures, differed by up to 0.02 eV in the barrier (at most 8%) and up to 0.13 eV in the binding energy (29% of that one).", "definitions": "A minimum counts if the guest has pulled none of the sheet's atoms from its place and lies within 3.1 Å of the defect's axis, or else only where no other was found. A landing is the lowest such one that an atom dropped from that side relaxed into, which can lie within the sheet, or at which the proposed paths stopped at over 0.5 Å from the middle on that side, if the way from there has the same top. A barrier is the path's top over that landing, so it leaves out the energy to get away again afterwards. The binding energy is the free atom's and the empty sheet's, less that of the deepest minimum that counts, which needn't lie on the path. A height is over the sheet's middle plane, as that lies about the atom. The solid metal is fcc Ni.", "empty_sheet": {"cell": "N36B35", "unstrained_lattice_constant_A": 2.499, "faces_are_alike": true, "widest_straight_channel_radius_to_the_nuclei_A": 1.67, "buckling_A": 0.0, "cell_moment_muB": {"r²SCAN+rVV10": 1.0, "HSE06+rVV10": 1.0, "rev-vdW-DF2": 1.0, "RPBE": 1.0}, "highest_filled_and_lowest_empty_level_from_the_upper_vacuum_eV": {"r²SCAN+rVV10": [-6.12, -4.8], "HSE06+rVV10": [-6.67, -4.45]}, "about": "This is the lowest form that was found from starts near the plain cut. One whose atoms have hopped to other sites could be lower.", "largest_move_as_the_opening_relaxed_A": 0.23}, "free_atom_moment_muB": {"r²SCAN+rVV10": 2.0, "HSE06+rVV10": 2.0, "rev-vdW-DF2": 2.0, "RPBE": 2.0}, "outcome": "In r²SCAN+rVV10 the opening holds the atom 7.2 eV more tightly than the perfect sheet does, so getting away costs more than passing.", "energies": {"barrier_from_above_eV": {"r²SCAN+rVV10": 0.74, "HSE06+rVV10": 0.74, "rev-vdW-DF2": 0.77, "RPBE": 0.83}, "binding_energy_eV": {"r²SCAN+rVV10": 8.06, "HSE06+rVV10": 7.58, "rev-vdW-DF2": 8.14, "RPBE": 7.23}, "top_over_the_free_atom_eV": {"r²SCAN+rVV10": -7.31, "HSE06+rVV10": -6.84, "rev-vdW-DF2": -7.37, "RPBE": -6.4}, "deepest_minimum_over_the_solid_metal_eV": {"r²SCAN+rVV10": -3.21}, "top_over_the_solid_metal_eV": {"r²SCAN+rVV10": -2.47}, "deepest_minimum_over_an_adatom_on_the_perfect_sheet_eV": {"r²SCAN+rVV10": -7.25, "HSE06+rVV10": -7.25, "rev-vdW-DF2": -6.9, "RPBE": -6.66}, "top_over_an_adatom_on_the_perfect_sheet_eV": {"r²SCAN+rVV10": -6.51, "HSE06+rVV10": -6.52, "rev-vdW-DF2": -6.13, "RPBE": -5.84}}, "agreement": {"barrier_from_above": "The 4 functionals span 0.09 eV (12% of r²SCAN+rVV10's value), and agree on the sign.", "binding_energy": "The 4 functionals span 0.91 eV (11% of r²SCAN+rVV10's value), and agree on the sign.", "top_over_the_free_atom": "The 4 functionals span 0.97 eV (13% of r²SCAN+rVV10's value), and agree on the sign."}, "rates": {"about": "log₁₀ of the passages a second of an atom at the upper landing, by Arrhenius's law with an assumed, and not calculated, attempt frequency of 10¹³ per second. It leaves out getting away on the far side, and the atom's leaving by easier ways.", "at_100_C": {"r²SCAN+rVV10": 3.0, "HSE06+rVV10": 3.0, "rev-vdW-DF2": 2.6, "RPBE": 1.8, "spread_in_decades": 1.2}, "at_400_C": {"r²SCAN+rVV10": 7.5, "HSE06+rVV10": 7.5, "rev-vdW-DF2": 7.2, "RPBE": 6.8, "spread_in_decades": 0.7}}, "landing_from_above": {"height_A": 0.77, "nearest_neighbours_A": {"N": [1.76, 1.78, 1.78]}, "guest_hirshfeld_moment_muB": 0.77, "guest_bader_charge_e": 1.05, "largest_move_of_a_sheet_atom_A": 0.29, "cell_moment_muB": {"r²SCAN+rVV10": 1.0, "HSE06+rVV10": 1.0, "rev-vdW-DF2": 1.0, "RPBE": 1.0}, "highest_filled_and_lowest_empty_level_from_the_upper_vacuum_eV": {"r²SCAN+rVV10": [-5.33, -4.76], "HSE06+rVV10": [-6.24, -4.43]}}, "top_of_the_path": {"height_A": -0.0, "nearest_neighbours_A": {"N": [1.71, 1.71, 1.83]}, "guest_hirshfeld_moment_muB": 0.75, "guest_bader_charge_e": 1.09, "largest_move_of_a_sheet_atom_A": 0.46, "cell_moment_muB": {"r²SCAN+rVV10": 1.0, "HSE06+rVV10": 1.0, "rev-vdW-DF2": 1.0, "RPBE": 1.0}, "highest_filled_and_lowest_empty_level_from_the_upper_vacuum_eV": {"r²SCAN+rVV10": [-5.75, -4.6], "HSE06+rVV10": [-6.59, -4.0]}, "energy_of_bending_the_sheet_alone_eV": 0.77}, "path": {"about": "From above to below, in r²SCAN+rVV10. Energies count from the landing from above, and the images' include the smearing's entropy.", "steps": [{"minimum_eV": 0.0, "height_A": 0.77, "nearest_neighbours_A": {"N": [1.76, 1.78, 1.78]}}, {"hop": "climbed", "top_eV": 0.74, "images_height_A": [0.77, 0.61, -0.0, -0.57, -0.77], "images_eV": [0.0, 0.12, 0.74, 0.15, 0.0], "images_cell_moment_muB": [1.0, 1.0, 1.0, 1.0, 1.0]}, {"minimum_eV": 0.0, "height_A": -0.77, "nearest_neighbours_A": {"N": [1.76, 1.78, 1.78]}}], "crosses_this_far_from_the_axis_A": 0.3}, "structures": {"about": "Cartesian positions in Å, from r²SCAN+rVV10, of the guest and of 24 of the sheet's atoms about its way.", "cell": [[15.296, 0.0, 0.0], [-7.648, 13.247, 0.0], [0.0, 0.0, 14.0]], "empty": ["N 1.46 -0.86 0.00", "B -1.32 2.24 0.00", "N -0.01 1.70 0.00", "N -1.29 3.72 0.00", "B 1.28 -2.26 0.00", "N 2.58 -2.98 0.00", "B 2.58 0.01 0.00", "N 3.86 -0.75 0.00", "B 1.30 2.23 0.00", "N 2.56 1.48 0.00", "B 0.00 4.44 0.00", "N 1.28 3.71 0.00", "B 3.84 -2.22 0.00", "B 3.83 2.21 0.00", "N -3.85 -0.74 0.00", "B -3.83 -2.21 0.00", "N -2.57 -2.96 0.00", "B -2.58 0.03 0.00", "N -1.45 -0.84 0.00", "B -3.84 2.22 0.00", "N -2.57 1.49 0.00", "B 0.00 -4.44 0.00", "B -1.27 -2.25 0.00", "N 0.00 -2.97 0.00"], "landing_from_above": ["Ni 0.01 0.01 0.90", "N 1.43 -0.88 0.29", "B -1.31 2.29 0.10", "N -0.04 1.68 0.29", "N -1.30 3.74 -0.01", "B 1.33 -2.28 0.10", "N 2.59 -3.00 -0.01", "B 2.59 -0.03 0.12", "N 3.86 -0.75 0.00", "B 1.27 2.26 0.12", "N 2.53 1.46 0.10", "B -0.01 4.45 -0.02", "N 1.28 3.72 0.00", "B 3.85 -2.23 -0.02", "B 3.81 2.20 0.03", "N -3.84 -0.73 0.00", "B -3.83 -2.21 -0.01", "N -2.56 -2.96 0.00", "B -2.58 0.02 0.08", "N -1.39 -0.81 0.21", "B -3.84 2.22 0.00", "N -2.57 1.50 0.07", "B 0.00 -4.44 0.00", "B -1.28 -2.25 0.08", "N 0.01 -2.97 0.07"], "top_of_the_path": ["Ni 0.25 0.15 0.00", "N 1.47 -0.97 0.44", "B -1.36 2.35 -0.23", "N -0.10 1.76 -0.44", "N -1.33 3.78 -0.09", "B 1.35 -2.35 0.23", "N 2.61 -3.04 0.09", "B 2.61 -0.08 0.17", "N 3.88 -0.77 0.08", "B 1.24 2.30 -0.17", "N 2.49 1.44 0.00", "B -0.02 4.47 -0.07", "N 1.27 3.74 -0.08", "B 3.86 -2.26 0.07", "B 3.79 2.19 0.00", "N -3.82 -0.72 -0.03", "B -3.81 -2.20 0.00", "N -2.54 -2.95 0.03", "B -2.55 0.02 -0.07", "N -1.33 -0.77 0.00", "B -3.85 2.23 -0.07", "N -2.58 1.51 -0.13", "B 0.00 -4.45 0.07", "B -1.25 -2.22 0.07", "N 0.02 -2.99 0.13"]}, "run_times": ["relaxation with r²SCAN+rVV10 in our DFT code (2 atoms): 4 s on 8 vCPUs (AMD EPYC).", "starting structures, relaxed by the learned potential PET-MAD-S 1.6 (71 atoms): 70 s on 4 vCPUs (AMD EPYC).", "r²SCAN+rVV10 relaxations in our DFT code, with searches for lower electronic states, 18 runs (71 to 72 atoms): 91 to 526 s each on 16 vCPUs (AMD EPYC, Intel Xeon).", "a search for resting places and paths, by the learned potential PET-MAD-S 1.6 (72 atoms): 198 s on 8 vCPUs (Intel Xeon).", "r²SCAN+rVV10 climbing elastic band in our DFT code, with a search for lower electronic states at its top, 2 runs (72 atoms): 659 to 684 s each on 16 vCPUs (AMD EPYC, Intel Xeon).", "single points in our DFT code, with searches for lower electronic states, by r²SCAN+rVV10, rev-vdW-DF2, RPBE, 4 runs (1 to 72 atoms): 134 to 471 s each on 16 vCPUs (AMD EPYC, Intel Xeon).", "HSE06+rVV10 single point in our DFT code, started from r²SCAN+rVV10's, with searches for lower electronic states, 2 runs (72 atoms): 398 to 664 s each on 16 vCPUs (AMD EPYC, Intel Xeon).", "single points in our DFT code, with searches for lower electronic states, by r²SCAN+rVV10 (71 atoms): 81 s on 16 vCPUs (Intel Xeon).", "HSE06+rVV10 single point in our DFT code, started from r²SCAN+rVV10's, with searches for lower electronic states, 2 runs (1 to 71 atoms): 20 to 33 s each on one H200.", "r²SCAN+rVV10 relaxation of the solid metal in our DFT code (1 atoms): 9 s on 8 vCPUs (AMD EPYC)."]}